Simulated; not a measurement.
{"formula": "EuPtCd", "space_group": "Pnma", "property": "magnetic ground state among collinear orders", "method": {"name": "r²SCAN", "program": "dft", "known_error": "On compounds whose moments are Eu's in our tests, it told rightly whether a magnet has a net moment or is an antiferromagnet in 40 of 65, gave a net moment to 25 of the 51 antiferromagnets, and gave moments to all 6 that have no magnetic order. Its competing phases and elements may have used one too. Put on one zero, their energies agreed within 0.13 meV per atom in nine of ten, but about one magnetic run in fifty ended in another state."}, "notes": ["The moments are spins alone, and a site's is that within a sphere whose radius is about 0.4 of its atom's shortest bond.", "The values with spin–orbit coupling rest on a further run, with no atom moved and the spins started along c. All the others leave it out.", "The polarisation is averaged over about 0.1 eV.", "Eu's filled 4f levels lie too high, and can add states of one spin at the Fermi level, so the polarisation may be far too large.", "r²SCAN puts Eu's filled 4f levels too high, which narrows the gap of a compound of divalent Eu or closes it, and its volume can be 5% too small.", "r²SCAN can choose the wrong magnetic order in a metal."], "caution": "Some of these results are doubtful; see the notes after them.", "structure": {"cell": {"a": 7.369, "b": 4.33, "c": 8.67}, "sites": [["Eu", "4c", 0.0384, 0.25, 0.1791], ["Pt", "4c", 0.2561, 0.25, 0.8714], ["Cd", "4c", 0.1382, 0.25, 0.5619]], "relaxed_in": "r²SCAN", "starting_structure": "a calculated one from the Materials Project"}, "values": {"magnetic_order": "ferromagnetic", "kind_of_order_is_decided_in_this_method": false, "net_moment_μB_per_formula_unit": 6.99, "magnetisation_T": 1.18, "site_moments_μB": {"Eu": 6.76, "Pt": -0.06}, "spin_polarisation_at_fermi_level_percent": 44, "with_spin_orbit": {"sizes_of_spin_moments_μB": {"Eu": 6.71}, "net_spin_moment_μB_per_formula_unit": 6.94}, "without_it_on_the_same_k_points": {"sizes_of_spin_moments_μB": {"Eu": 6.76}, "net_spin_moment_μB_per_formula_unit": 6.99}, "list_of_orders": [{"order": "parallel spins", "energy_meV_per_magnetic_atom": 0}, {"order": "spins opposed in half of the Eu–Eu pairs at 3.83 Å, all at 3.88 Å and all at 4.33 Å", "energy_meV_per_magnetic_atom": 2.4}, {"order": "spins opposed in none of the Eu–Eu pairs at 3.83 Å, half at 3.88 Å and none at 4.33 Å", "energy_meV_per_magnetic_atom": 6.8}, {"order": "spins opposed in half of the Eu–Eu pairs at 3.83 Å, half at 3.88 Å and all at 4.33 Å", "energy_meV_per_magnetic_atom": 8.3}, {"order": "spins opposed in all of the Eu–Eu pairs at 3.83 Å, half at 3.88 Å and none at 4.33 Å", "energy_meV_per_magnetic_atom": 9.9}]}, "ground_state": {"method": "r²SCAN", "program": "dft", "energy_above_hull_meV_per_atom": 0}, "notes_on_the_results": {"notes": ["By their coarse meshes of k-points, the list's energies can be several meV off.", "Learned potentials relaxed some other structures of this formula and put them higher, and DFT didn't calculate them, so one may still be lower.", "The magnetic order is undecided, since the lowest states are too close to rank with confidence. One of them has opposed spins and no net moment, and the values are for another.", "This is the lowest state found from 11 collinear starts. The list's distances and energies, per Eu, are from rougher runs with fewer k-points, on the structure relaxed from parallel spins. With the full k-points, and relaxed only where that promised a gain, the best other state lies 2.0 meV per Eu higher. The list leaves out further states, from +9.2 up.", "Spin–orbit coupling takes the ground state's density of states at the Fermi level from 0.58 to 0.85 per eV per atom. So large a change may come from a sharp peak, and is then unreliable."]}}